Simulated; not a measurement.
{"formula": "Sc3PtC4", "space_group": "Immm", "property": "orbital make-up of the electronic states", "method": {"name": "r²SCAN, with Löwdin's projections of the states", "program": "our DFT code", "known_error": "In our tests on 61 crystals, our DFT code and VASP agreed within 0.05 eV on a centre and 1 point on a share nine times in ten, but another choice of orbitals often changes a share by 10 to 60% of itself, and typically moves a centre by 0.1 eV, or by 0.3 for an early metal's d and 0.7 for a metal's p."}, "notes": ["Our DFT code projects the states on free atoms' orbitals, made orthogonal by Löwdin's method, and our own script averages over energy, so counts and shares are approximate.", "A shell's centre is the mean energy of the middle 80% of its filled states, over all its element's atoms, and its marks are the means around their 10% and 90% points. Its count includes its share of the bonds, so a formally empty shell has one too.", "Energies are from the Fermi level, and states are counted down to −12 eV, or −17 for Sc 3d and C 2p. A shell may have gaps between its marks, so its centre is a mean and needn't be a level. Weight in a distant band can pull a mark far out, and the centre too.", "Densities of states are of both spins, and are converged to about 5%, except beside narrow peaks and in dips. Those at the Fermi level are averaged over about 0.1 eV, so beside a steep edge they take in its tail.", "The rest of the states lies in shells that aren't named, such as most elements' outer s, or in no orbital, as between the atoms. Most metals' empty p shells aren't projected on, so their neighbours' counts and shares take in part of that weight.", "The d shell of Sc is wide enough to take in part of the neighbours' states, so its weight in the filled states and at the Fermi level can be too high.", "These states are calculated without spin–orbit coupling, which would split Pt 5d."], "values": {"filled_shells": {"Sc 3d": {"electrons_per_atom": 1.8, "centre_eV": -3.37, "lower_mark_eV": -9.4, "upper_mark_eV": -0.6}, "Pt 5d": {"electrons_per_atom": 8.5, "centre_eV": -5.04, "lower_mark_eV": -7.7, "upper_mark_eV": -2.5}, "C 2p": {"electrons_per_atom": 3.4, "centre_eV": -4.88, "lower_mark_eV": -9.7, "upper_mark_eV": -1.4}}, "states_at_the_fermi_level_per_eV_per_atom": 0.17, "mean_states_per_eV_per_atom_in_ranges_from_the_fermi_level": {"−1.5 to 0 eV": 0.3, "−0.3 to 0 eV": 0.19, "0 to 0.3 eV": 0.23, "0 to 1.5 eV": 0.33}, "shares_at_the_fermi_level_percent": {"Sc 3d": 56, "C 2p": 27, "Pt 5d": 11, "the rest": 6}, "states_at_the_fermi_level_per_eV_per_atom_of_its_element": {"Sc 3d": 0.25, "Pt 5d": 0.15, "C 2p": 0.092}}, "structure": {"cell": {"a": 3.477, "b": 4.469, "c": 12.114}, "sites": [["Sc", "2a", 0, 0, 0], ["Sc", "4j", 0.5, 0, 0.3095], ["Pt", "2c", 0.5, 0.5, 0], ["C", "8l", 0, 0.3367, 0.3716]], "relaxed_in": "r²SCAN", "starting_structure": "a calculated one from the Open Quantum Materials Database"}, "ground_state": {"method": "r²SCAN", "program": "our DFT code", "energy_above_hull_meV_per_atom": 70, "magnetic_order": "none"}, "notes_on_the_results": {"notes": ["Within 1.5 eV of the Fermi level the density of states, per eV and atom and averaged over about 0.1 eV, is highest (0.45) at the lower end of that range. Within 1.5 eV of the Fermi level it is lowest (0.16) at −0.05 eV."]}, "run_times": {"this_property": ["Our DFT code, r²SCAN single point with density of states (8 atoms, 11×11×11 k-mesh, 20×20×20 k-mesh for the density of states): 27 s on 16 vCPUs (AMD EPYC)."]}}